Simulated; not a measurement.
{"formula": "LuTa3O9", "space_group": "P2_1/m", "property": "Bader charges", "method": {"name": "r²SCAN, with Bader's analysis of the density", "program": "our DFT code", "known_error": "In our tests on over 100 crystals, our DFT code's and VASP's mean charges of an element differed by 0.01 e in the median, and by about 0.3 e at most, in perchlorates, where our DFT code's match a calculation with all the electrons."}, "notes": ["Sites are numbered by element in the order of the structure's list, and are given only where an element's atoms differ by 0.05 e or more.", "A Bader charge is not an oxidation state: in a salt it's usually smaller, and in an alloy it also counts how the atoms share the space.", "Our own script averages the atoms' charges, and gives any maximum of the density on a bond between two like atoms of a non-metal or metalloid to those atoms.", "The values leave out spin–orbit coupling.", "The remaining notes are on the crystal's structure and ground state.", "In a wide-gap oxide of Ti, V, Nb, Ta, Mo or W, the gap in r²SCAN is typically 0 to 15% below the measured edge of absorption, by our tests."], "caution": "The crystal's structure or ground state is in some doubt; see the notes after the results.", "values": {"mean_charges_e": {"Lu": 2.28, "Ta": 3.04, "O": -1.27}, "charges_of_unlike_sites_e": {"Ta1": 3.09, "Ta2": 3.02, "O1": -1.2, "O2": -1.29, "O3": -1.31, "O4": -1.28, "O5": -1.35, "O6": -1.17}, "mean_basin_volumes_Å3": {"Lu": 11.8, "Ta": 9.1, "O": 13.2}}, "structure": {"cell": {"a": 5.192, "b": 7.406, "c": 8.219, "beta": 92.52}, "sites": [["Lu", "2e", 0.0325, 0.25, 0.4344], ["Ta", "2a", 0, 0, 0], ["Ta", "4f", 0.4715, 0.0079, 0.6968], ["O", "2e", 0.1049, 0.25, 0.9771], ["O", "2e", 0.3269, 0.25, 0.651], ["O", "2e", 0.4158, 0.25, 0.313], ["O", "4f", 0.1443, 0.5673, 0.7829], ["O", "4f", 0.2557, 0.5461, 0.4669], ["O", "4f", 0.3292, 0.5588, 0.1187]], "relaxed_in": "r²SCAN", "starting_structure": "a calculated one from the Materials Project"}, "ground_state": {"method": "r²SCAN", "program": "our DFT code", "energy_above_hull_meV_per_atom": 5, "magnetic_order": "none"}, "notes_on_the_results": {"notes": ["The remaining notes are on the crystal's structure and ground state.", "Learned potentials relaxed some other structures of this formula and put them higher, and DFT didn't calculate them, so one may still be lower."]}, "run_times": {"this_property": ["Our DFT code, r²SCAN single point with Bader charges (26 atoms, 126 k-points): 18 s on 16 vCPUs (AMD EPYC)."]}}